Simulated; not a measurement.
{"formula": "MgSn(BO3)2", "space_group": "R-3", "property": "surface energy and band edges", "of": {"face": "(0 1 -1 2)", "termination": "half a plane of B2O2, with 2 O at 1.03 Å beneath it as cut"}, "method": {"name": "r²SCAN on a slab, with HSE06 for the band edges that are marked so", "program": "dft", "known_error": "In our tests on ten faces, ionisation energies were on average 0.4 eV off in HSE06 and 0.8 in r²SCAN, and up to 1.1 and 1.7 too low (MgO), and seven faces' affinities 0.3 and 0.4 eV off on average, and up to 0.9 and 1.2; the surface energy is untested."}, "notes": ["The band edges are the crystal's own, and leave out the face's states in the gap.", "The cut leaves half of one plane on each side, and a face that ends in a whole plane can have very different values.", "The cut breaks 7.5 B–O (1.38 Å) and 7.5 Mg–O (2.11 Å) bonds per nm², for the two new faces together.", "The slab is bare and stoichiometric. A learned potential (PET-OMat) chose its cut and starting positions, from which r²SCAN relaxed it, with its middle held. A reconstruction may have been missed.", "The values leave out spin–orbit coupling.", "The remaining notes are on the crystal's structure and ground state.", "The gap in r²SCAN is typically 20 to 30% too narrow, by our tests."], "values": {"surface_energy_J_per_m2": 1.11, "ionisation_energy_eV": 8.6, "electron_affinity_eV": 3.92, "ionisation_energy_hse06_eV": 9.47, "electron_affinity_hse06_eV": 3.63, "gap_at_face_eV": 4.15, "filled_surface_states_above_valence_top_eV": 0.52, "tensile_surface_stress_averaged_over_directions_N_per_m": 0.8, "outer_atoms_move_out_from_slab_middle_A": {"B": -0.55, "O": -0.16}}, "structure": {"cell": {"a": 4.715, "c": 14.937}, "sites": [["Mg", "3a", 0, 0, 0], ["Sn", "3b", 0, 0, 0.5], ["B", "6c", 0, 0, 0.248], ["O", "18f", 0.0024, 0.2932, 0.2485]], "relaxed_in": "r²SCAN", "starting_structure": "a calculated one from the Materials Project", "slab": {"atoms": 50, "thickness_A": 17.9, "surface_cell": {"a": 4.72, "b": 5.67, "gamma": 90.0}}}, "ground_state": {"method": "r²SCAN", "program": "dft", "energy_above_hull_meV_per_atom": 0, "magnetic_order": "none"}, "notes_on_the_results": {"notes": ["Relaxing forms new B–O bonds of 1.41 Å in place of severed ones.", "Another cut of this face gives 1.11 J/m²."]}, "run_times": {"this_property": ["The learned potential PET-OMat, first guess at the structure, which DFT may not use (10 atoms): 16 s on 4 vCPUs (AMD EPYC).", "The learned potential PET-OMat, screening and relaxations of candidate slabs, 3 runs (at most 128 atoms): from 58 s (1 face) to 6.8 min (13 faces) on 16 vCPUs (Intel Xeon), summing to 9.0 min.", "r²SCAN relaxation in a fixed cell (40 atoms, 12 k-points, cell with vacuum, 5 steps): 4 s on one H100 GPU.", "r²SCAN relaxation in a fixed cell (30 atoms, 12 k-points, cell with vacuum, 5 steps): 11 s on 16 vCPUs (AMD EPYC).", "r²SCAN single point, 4 runs: from 12 s (10 atoms, 140 k-points) to 52 s (30 atoms, 20 k-points, cell with vacuum) on 4 vCPUs, summing to 1.9 min.", "r²SCAN relaxation in a fixed cell, 6 runs (cell with vacuum): from 14 s (30 atoms, 12 k-points, 6 steps) to 30 s (100 atoms, 8 k-points, 4 steps) on 16 vCPUs (AMD EPYC), summing to 2.2 min.", "r²SCAN single point, 7 runs (cell with vacuum): from 9 s (60 atoms, 6 k-points) to 38 s (100 atoms, 15 k-points) on 16 vCPUs (AMD EPYC), summing to 2.1 min.", "r²SCAN single point, 4 runs: from 15 s (20 atoms, 75 k-points) to 19 s (40 atoms, 6 k-points, cell with vacuum) on 4 vCPUs (AMD EPYC), summing to 66 s.", "r²SCAN single point with band energies, 4 runs (cell with vacuum): from 36 s (60 atoms, 15 k-points, bands at 29 k-points) to 61 s (100 atoms, 15 k-points, bands at 29 k-points) on 16 vCPUs (AMD EPYC), summing to 2.9 min.", "r²SCAN single point with band energies, 2 runs (10 atoms, bands at 1 k-point): 6 s (4×4×4 k-mesh) and 6 s (81 k-points) on 4 vCPUs (AMD EPYC).", "HSE06 single point with band energies (10 atoms, 4×4×4 k-mesh, bands at 1 k-point): 7 s on 16 vCPUs (AMD EPYC).", "HSE06 single point, 4 runs (cell with vacuum): from 24 s (30 atoms, 9 k-points) to 43 s (60 atoms, 6 k-points) on 16 vCPUs (AMD EPYC), summing to 2.0 min.", "Together these used 5.2 vCPU-hours and 4 s of an H100.", "These runs were for 4 cuts of its faces together."]}}